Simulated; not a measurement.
{"formula": "AuSnIrSe3", "space_group": "Cmcm", "property": "optical response and colour of a metal", "method": {"name": "r²SCAN", "program": "dft", "known_error": "In our tests on 21 metals, its reflectance near 633 nm missed the measured one by 4 percentage points in the median, but by 19 to 28 in copper, TiN and AuAl₂, and in an earlier test by 38 in VN."}, "notes": ["The spectrum is that of independent particles, without local fields or spin–orbit coupling. The free electrons' damping isn't calculated, but taken as 0.1 eV. The transitions between bands are smeared by 0.1 eV, and their lifetimes, which would smooth peaks and dips, are left out.", "A reflectance is a flat surface's at normal incidence, and the colour is that of its mirror reflection in daylight. They and ε are means over polarisations. The film is free-standing and has that mean ε, and the sunlight is AM1.5G. The sphere is far smaller than the wavelength, and a value for a range is a mean over photon energy.", "The lowest plasmon is taken as the first energy at which ε₁ rises through zero with an ε₂ under 2, or under 5 if that zero is sharp. The strongest peak of energy loss can lie far higher. Over 8 eV ε₁ often grazes zero, so the plasmon can be many eV wide, and another zero could have counted. Its energy hasn't been tested against measurement."], "structure": {"cell": {"a": 3.79, "b": 15.283, "c": 9.627}, "sites": [["Au", "4c", 0, 0.3065, 0.25], ["Sn", "4c", 0, 0.6759, 0.25], ["Ir", "4a", 0, 0, 0], ["Se", "4c", 0, 0.0457, 0.25], ["Se", "8f", 0, 0.3935, 0.0241]], "relaxed_in": "r²SCAN", "starting_structure": "a calculated one from the Open Quantum Materials Database"}, "values": {"unscreened_plasma_energy_of_free_electrons_eV": 1.66, "least_unscreened_plasma_energy_over_polarisations_eV": 1.48, "polarisation_of_plasmon_and_onset": "along a", "lowest_plasmon_eV": 18.34, "interband_onset_eV": null, "reflectance_percent": {"450 nm": 41, "550 nm": 44, "633 nm": 46, "650 nm": 46}, "permittivity_at_633_nm": {"ε1": 9.6, "ε2": 17}, "interband_ε2": {"0.5 eV": 18, "0.75 eV": 11, "1 eV": 8.9, "1.25 eV": 12, "1.5 eV": 15, "2 eV": 17, "3 eV": 13, "5 eV": 8.7}, "colour_CIELAB": {"L*": 72, "a*": 0, "b*": 3, "C*": 3}, "sunlight_absorbed_by_an_opaque_piece_percent": 57, "daylight_through_a_10_nm_film_percent": 28, "width_of_hyperbolic_range_eV": 0.0, "absorption_of_a_small_sphere_in_water_um2_per_um3": {"400 to 700 nm": 12, "700 to 1350 nm": 3.7}, "mean_interband_ε2_from_800_to_2500_nm": 12}, "ground_state": {"method": "r²SCAN", "program": "dft", "energy_above_hull_meV_per_atom": 116, "magnetic_order": "none"}, "notes_on_the_results": {"notes": ["The free electrons' plasma energy is 1.66 eV (1.9 along a, 1.5 along b and 1.6 along c). The plasmon is given for light polarised along a, where the crystal conducts best. That polarisation's ε₁ first rises through zero at 0.33 eV, but with an ε₂ of 42 that is too damped to count as a plasmon. The lowest zero that is sharp, or has little loss, is the plasmon at 18.34 eV.", "Up to 8 eV, the mean ε₂ of the transitions between bands has a local peak of 17 at 1.9 eV. For light polarised along a, the ε₂ of the transitions between bands is already over 1 at 0.3 eV, the lowest energy that is looked at, so no onset is given. A clear window, in which it stays under 1 just above the plasmon, is looked for only where the plasmon lies under 5 eV.", "At 633 nm, depending on the polarisation, it reflects 45% along a, 43% along b and 49% along c, a contrast of 6 points.", "The absorption of a small sphere of it in water has no strong, clear peak between 0.5 and 5 eV, but rises to 52 μm² per μm³ by 5 eV. The sphere's plasmon needs ε₁ near −3.5 and a small ε₂.", "From 3.99 eV to 6.17 eV, ε₁ is negative for one polarisation and positive for another, and that is the widest of several such stretches. But to count as hyperbolic it has to be larger in size than ε₂ in both, and no such range is 0.05 eV wide. Within that stretch it comes nearest at 4.28 eV, where ε is 0.29 + 8.8i along a, 3.1 + 10i along b and −3.7 + 12i along c."]}, "run_times": {"this_property": ["r²SCAN single point with independent-particle optics (12 atoms, 240 k-points, 120-point k-mesh for the optics, 188 bands, k·p interpolation between the k-points): 2.6 min on 4 vCPUs (AMD EPYC)."]}}